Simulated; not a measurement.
{"formula": "Sr4Sb2S", "space_group": "Cmce", "property": "spin–orbit splittings at the band edges", "method": {"name": "r²SCAN with spin–orbit coupling", "program": "dft", "known_error": "In our tests on 11 semiconductors with no atom heavier than tellurium, r²SCAN's split-off energies were typically 5% under the measured ones (in Carrier and Wei, arXiv:cond-mat/0403409), while its gaps are usually too narrow, and its spin splittings have had only one test against measurement (Sakano et al., arXiv:1205.3005)."}, "notes": ["The bands, and so the gap, were made self-consistent with spin–orbit coupling, with no atom moved.", "The crystal has an inversion, which with time reversal keeps every level twofold, so no band's spins are split.", "Coordinates of k are in the reciprocal axes of the conventional cell.", "The remaining notes are on the crystal's structure and ground state.", "The gap in r²SCAN+rVV10 is typically 20 to 30% too narrow, by our tests.", "With spin–orbit coupling a gap in r²SCAN+rVV10 is usually too narrow, so it needn't be nearer the real one than the gap without."], "values": {"r²SCAN_gap_without_the_coupling_eV": 1.4, "r²SCAN_gap_with_the_coupling_eV": 1.28, "valence_top_at": "Γ", "conduction_bottom_at": "zone-boundary point k = (0, 1, 0)", "valence_spin_splitting_meV": 0, "valence_spin_splitting_coefficient_α_eV_Å": 0, "conduction_spin_splitting_meV": 0, "conduction_spin_splitting_coefficient_α_eV_Å": 0}, "structure": {"cell": {"a": 7.477, "b": 16.619, "c": 8.2}, "sites": [["Sr", "8e", 0.25, 0.022, 0.25], ["Sr", "8f", 0, 0.1793, 0.9169], ["Sb", "8f", 0, 0.1322, 0.528], ["S", "4a", 0, 0, 0]], "relaxed_in": "r²SCAN+rVV10", "starting_structure": "a calculated one from the Alexandria database"}, "ground_state": {"method": "r²SCAN+rVV10", "program": "dft", "energy_above_hull_meV_per_atom": 78, "magnetic_order": "none"}, "notes_on_the_results": {"notes": ["Without the coupling, the valence edge at Γ has three levels within 167 meV. With it, the second pair of levels there lies 158 meV lower than the first, and the third 351 meV lower. The closest fit to one threefold level has a split-off energy of 245 meV. That doesn't count as a value, since the fit misses one of the levels by 29 meV.", "Without the coupling, the conduction edge isn't a threefold level that lies clear of the other bands, so it gets no split-off energy."]}, "run_times": {"this_property": ["r²SCAN single point, 2 runs (14 atoms): 14 s (3×3×3 k-mesh) and 18 s (90 k-points) on 4 vCPUs (AMD EPYC).", "r²SCAN single point with band energies (14 atoms, 3×3×3 k-mesh, bands at 53 k-points): 13 s on 16 vCPUs (AMD EPYC).", "r²SCAN single point with band energies (14 atoms, 3×3×3 k-mesh, bands at 11 k-points): 18 s on 4 vCPUs (AMD EPYC).", "r²SCAN+SOC single point with band energies (14 atoms, 3×3×3 k-mesh, with a search for the band edges over many further k-points): 17 s on 16 vCPUs (AMD EPYC).", "Together these used 11 vCPU-minutes."]}}